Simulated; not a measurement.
{"formula": "MgZnS2", "space_group": "Cm", "property": "piezoelectric response", "method": {"name": "r²SCAN, from the Berry phases and stresses of strained cells, the Born charges and the vibrations at Γ, at 0 K", "program": "dft", "known_error": "In our tests of r²SCAN on three crystals like wurtzite, d₃₃ was 2 to 20% from the measured one, and a soft crystal's coefficients, or those whose electrons' and atoms' parts largely cancel, can be much further off."}, "notes": ["The coefficients are the independent ones of one domain, in Voigt's notation, with x along a and y in the plane of a and b. e is for a held strain, and d for a free crystal. Both change sign in the inverted crystal.", "The remaining notes are on the crystal's structure and ground state.", "The gap in r²SCAN is typically 20 to 30% too narrow, by our tests."], "values": {"largest_longitudinal_e_C_per_m2": 0.28, "largest_longitudinal_d_pC_per_N": 3.7, "largest_shear_d_pC_per_N": 7.0, "size_of_hydrostatic_d_pC_per_N": 0.0, "largest_longitudinal_g_mV_m_per_N": 54.7, "largest_thickness_coupling_k2_percent": 1.0, "largest_shear_thickness_coupling_k2_percent": 2.6, "largest_clamped_film_e31f_C_per_m2": 0.26, "largest_harvesting_figure_GPa": 1.0, "e_C_per_m2": {"e11": 0.24, "e12": -0.08, "e13": -0.15, "e15": 0.1, "e24": -0.24, "e26": -0.1, "e31": 0.08, "e32": -0.18, "e33": 0.11, "e35": -0.14}, "d_pC_per_N": {"d11": 3.2, "d12": -0.9, "d13": -2.3, "d15": 2.2, "d24": -6.7, "d26": -2.1, "d31": 1.0, "d32": -2.2, "d33": 1.2, "d35": -3.9}, "elastic_constants_GPa": {"C11": 119, "C12": 38.0, "C13": 49.5, "C22": 113, "C23": 52.7, "C33": 104, "C44": 32.4, "C55": 28.7, "C66": 19.3, "C15": 3.7, "C25": 9.1, "C35": -12.3, "C46": 8.9}}, "structure": {"cell": {"a": 12.955, "b": 3.899, "c": 6.781, "beta": 99.9}, "sites": [["Mg", "2a", 0, 0, 0], ["Mg", "2a", 0.2462, 0, 0.7398], ["Zn", "2a", 0.4947, 0, 0.4924], ["Zn", "2a", 0.7485, 0, 0.249], ["S", "2a", 0.1913, 0, 0.0678], ["S", "2a", 0.4372, 0, 0.8008], ["S", "2a", 0.6784, 0, 0.5451], ["S", "2a", 0.9322, 0, 0.3161]], "relaxed_in": "r²SCAN", "starting_structure": "a calculated one from the Alexandria database"}, "ground_state": {"method": "r²SCAN", "program": "dft", "energy_above_hull_meV_per_atom": 28, "magnetic_order": "none"}, "notes_on_the_results": {"notes": ["The longitudinal e is largest in size along (x, y, z) = (0.24, 0.81, 0.53), at −0.28 C/m². Of that, +0.61 comes from the electrons with the atoms held, and −0.89 from the atoms' shifts.", "A plate's most nearly longitudinal thickness vibration has a coupling k² of up to 1.0%, with the plate's normal along (x, y, z) = (0.24, 0.81, 0.54). Along it, the static permittivity with the cell held is 7.4, and the stiffness against stretching is 119 GPa. A shear thickness vibration's k² is up to 2.6%, with the normal along b. Its motion is along (x, y, z) = (0.45, 0.00, 0.89), with an e of 0.26 C/m² in size and a stiffness at zero field of 36.9 GPa. The static permittivity along that normal is 7.5.", "In a film that its substrate holds in the plane, the transverse coefficient e₃₁,f, which is the charge on its faces for a stretch in the plane, is up to 0.26 C/m² in size, with the film's normal along (x, y, z) = (−0.63, 0.72, 0.30). With that normal, e₃₁,f is +0.26 C/m² for a stretch along (x, y, z) = (−0.16, −0.49, 0.86), against −0.24 for one across that. Of the +0.26, −0.52 comes from the electrons with the atoms held, and +0.78 from the atoms' shifts. The harvesting figure e₃₁,f²/ε is up to 1.00 GPa, with the normal along (x, y, z) = (−0.63, 0.72, 0.30), where the film's relative permittivity is 7.4.", "In size, the largest longitudinal d is 3.7 pC/N, along (x, y, z) = (0.23, 0.81, 0.55). The largest voltage coefficient g of a plate with electrodes on its faces, which is d over the free crystal's permittivity, both along its normal, is 54.7 mV m/N, along (x, y, z) = (0.23, 0.80, 0.55). The largest shear coefficient of any cut is 7.0 pC/N in size, with the field along b, and the shear in a plane that contains the field. The hydrostatic coefficient, which is the polarisation that an equal pressure on all sides gives, is 0.0 pC/N in size."]}, "run_times": {"this_property": ["r²SCAN DFPT Γ-point phonons, permittivity and Born charges with their ground state (8 atoms, 60 k-points, further k-points of its own for the field's response): 33 s on 16 vCPUs (Intel Xeon).", "r²SCAN single point with Berry-phase polarisation, 9 runs (8 atoms, 196 k-points): 17 to 61 s each on 4 vCPUs (Intel Xeon), summing to 5.6 min.", "Together these used 31 vCPU-minutes."]}}